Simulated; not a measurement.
{"property": "capture of carriers at a defect's level", "host": "β-Si₃N₄", "formula": "Si3N4", "space_group": "P6_3/m", "defect": "B on a site of Si next to Ti on a site of Si", "symbol": "B_Si–Ti_Si", "level": "(0/-1)", "series": ["Capture at the levels of B_Si–Ti_Si in β-Si₃N₄", "Capture at the (0/-1) level of B_Si in β-Si₃N₄, alone and with a neighbouring defect", "Capture at the (0/-1) level of Ti_Si in β-Si₃N₄, alone and with a neighbouring defect"], "method": "Every value is calculated by DFT, and not measured, in our plane-wave PAW DFT code. Each is under its method's name: the screened hybrid HSE06; DD-r²SCAN, which is r²SCAN with a share of 1/ε∞ = 0.248 of unscreened exact exchange; the middle-range hybrid HISS; or plain r²SCAN, whose gap is too narrow. The cell has 168 sites, on r²SCAN's lattice, with one mean-value k-point and smooth cutoffs centred on 480 eV (HSE06 and HISS) and 510 eV (DD-r²SCAN and r²SCAN). Each charge's start came from a search of many sites, shapes and spins in r²SCAN and HSE06, on an earlier build. HSE06 relaxed those starts. To find two states that a downhill path joins, one charge's structure is then given the other charge and relaxed. Each method relaxed both states at those spins, and followed each along the line through the minima, with closed shells kept unpolarised. Lower electronic states were searched for at both minima's structures, and not at the other points. The points take a looser SCF tolerance than the default, which moved a test's energy by under 0.2 meV. Where the carrier leaves its orbital on the defect, the difference of the two curves is extended as a straight line. Levels have Kumagai and Oba's correction (Phys. Rev. B 89, 195205), and count from that method's own band edges. The ions beyond the cell are added, as a second vibration that a point charge displaces, to the relaxation energies, Huang–Rhys factors, light, barriers and cross-sections. Cross-sections follow Alkauskas, Yan and Van de Walle (Phys. Rev. B 90, 075202), on each method's anharmonic curves. All take HSE06's electron–phonon coupling with the bands within 26 meV of the edge, uncorrected for the cell's charge, and a point charge's Sommerfeld factor at HSE06's harmonic mean mass. That analysis is by our own code. There is no spin–orbit coupling, dispersion term, vibrational entropy or narrowing of the gap by vibrations.", "lab_check": {"result": "This kind missed most of the marks that were set before it was compared with measurements. Only its levels passed. The figures are HSE06's, mostly for Si, Ge and GaN, and no gate oxide or silicon nitride was checked.", "levels": "Passed in HSE06 and DD-r²SCAN, and missed in the other two. 55 of 57 were found, and missed by 0.13 eV on average (10% of the gap), and by up to 0.67. DD-r²SCAN's missed by 0.13, HISS's by 0.18 and r²SCAN's by 0.28. Differences within a host missed by 0.14 eV, which is 90% of their mean size, though those over 0.2 eV had the right sign in 93% of pairs. The only three in oxides (Ga₂O₃ and ZnO) were all about 0.4 eV too shallow (34 to 71% of their depth). HSE06's gaps of GaN and AlN are 8% too narrow, and the other hybrids' 5 to 16% too wide. Oxides' gaps may be further off.", "relaxation_energies": "Missed. 20 were too large by 0.17 eV on average (53% of the measured mean), as an offset and not a factor, and the other hybrids' were larger still. In GaN about 0.07 eV of that comes from how the measured ones are defined. Changes within a host were good to 28%, and those over 0.1 eV had the right sign in 96% of pairs. Ten phonon energies were 37% too low, largely as they leave out the ions beyond the cell.", "light": "Missed. All 16 energies were too low, by 0.45 eV on average (17%; DD-r²SCAN's missed by 12% and HISS's by 11%) and by up to 1.3 in ZnO, though changes over 0.2 eV within a host all had the right sign. Ten widths in GaN were within 11% on average, but their order was unreliable.", "cross_sections": "Missed badly. 30 of 44 got a value. The 16 that release under three times their relaxation energy were off by a median factor of 10, and by up to 10⁵. The other 14 were off by a median factor of about 6,000, and by up to 10¹⁰ or more, nearly all too low, as were all 7 at attractive centres.", "barriers": "Missed. The cross-sections' own had a value for only 11, which missed by 0.02 eV on average, or as much as their size. Of the 16 classical barriers on the curves, 8 were under 0.1 eV, and the rest were 0.12 to 2.3 eV. So a high barrier or a small cross-section here doesn't show that the real capture is slow."}, "known_error": "A random sample, of 69 levels of 25 defects, was repeated in HSE06 in a cell about twice as large, at one k-point. In gaps over 2 eV the levels moved by 0.3% of the gap on average, the relaxation energies by 1.5% of their mean and the barriers by 5% of theirs. In narrower gaps those were 1.3%, 7% and 27%, the last mostly in a few cases. Cross-sections typically moved under twofold, but at worst by over 10⁵ (in Ge). By the later, fuller set of those repeats, about one in nine distances between the minima, and one in seven Huang–Rhys factors, moved by 10% or more. Searching 26 crossings in all coordinates changed their barriers by about 20% of their mean, and lowered 5 by over 0.1 eV. In a small cell, VASP's HSE06 repeated 172 sums of the two relaxation energies to 0.3% of their mean in the wider gaps, and to 0.5% in the narrower. In one more it ended in another electronic state, and was 55% higher. A barrier that rests on an extended curve is rough. Searching 61 defects again, with three times the random moves, found a lower state at 7 of their 183 stable charges (4%).", "definitions": "Q is the mass-weighted distance along the straight line from the higher charge's minimum (x = 0) to the lower's (x = 1). A charge's relaxation energy is its energy at the other's structure above its own minimum. Its phonon energy is from the cell's curvature along Q about that minimum, and its Huang–Rhys factor counts the phonons in its relaxation. A barrier on the curves is the least classical energy at which the two states meet, with the carrier at its band's edge. Tunnelling or a crossing off the line can make a real activation energy far lower, and a repulsive centre's field adds to it. Marcus's is (released − λ)²/4λ, for the mean relaxation energy λ, where the two are within twofold. A capture is inverted if it releases more than the final charge's relaxation energy. Light's energies are vertical ones, between the level and that band's edge. They're given where they lie in the gap and both charges keep the carrier on the defect, and don't show that it glows. A width is at half height, for a Gaussian. It takes one vibration along the line for all those in the cell, and so is narrower than they would give wherever soft and stiff ones both take part. A cross-section is for direct capture by many phonons alone, into one final structure, and is the coefficient over √(3kT/m), with the density-of-states mass. It leaves out capture through excited or hydrogen-like states, other vibrations, Auger capture and light, so a real one can be far larger. The carrier is taken to be in its band, though many oxides trap holes by themselves. A host's atom between the sites, with an empty site beside it, has sometimes just swung aside by about 1 Å, with its bonds whole. A small v is a vacancy.", "band_gap_eV": {"HSE06": 5.77, "DD-r²SCAN": 6.95, "HISS": 6.62, "r²SCAN": 4.99}, "level_above_valence_band_eV": {"HSE06": 0.78, "DD-r²SCAN": 1.35, "HISS": 1.22, "r²SCAN": 0.32}, "distance_between_the_minima_u½Å": {"HSE06": 1.17, "DD-r²SCAN": 1.23, "HISS": 1.27, "r²SCAN": 0.98}, "longest_move_of_an_atom_Å": {"HSE06": 0.11, "DD-r²SCAN": 0.11, "HISS": 0.1, "r²SCAN": 0.09}, "part_of_each_relaxation_energy_from_ions_beyond_the_cell_eV": 0.21, "states": [{"charge": 0, "net_spin_μB": 1, "structure_in_HSE06": "One B lies on a 4-fold site of Si, with 4 N at 1.57 to 1.63 Å. One Ti lies on a 4-fold site of Si, with 4 N at 1.86 to 1.96 Å. Those two atoms are 3.00 Å apart.", "relaxation_is_a_rough_one_from_an_extended_curve_in": "HSE06 and r²SCAN", "relaxation_energy_eV": {"HSE06": 0.7, "DD-r²SCAN": 0.82, "HISS": 0.9, "r²SCAN": 0.56}, "phonon_energy_meV": {"HSE06": 56, "DD-r²SCAN": 58, "HISS": 59, "r²SCAN": 50}, "Huang_Rhys_factor": {"HSE06": 10.0, "DD-r²SCAN": 12.0, "HISS": 13.0, "r²SCAN": 8.7}}, {"charge": -1, "net_spin_μB": 0, "structure_in_HSE06": "One B lies on a 4-fold site of Si, with 4 N at 1.56 to 1.66 Å. One Ti lies on a 4-fold site of Si, with 4 N at 1.84 to 1.93 Å. Those two atoms are 2.86 Å apart.", "relaxation_energy_eV": {"HSE06": 0.84, "DD-r²SCAN": 0.94, "HISS": 1.0, "r²SCAN": 0.66}, "phonon_energy_meV": {"HSE06": 64, "DD-r²SCAN": 66, "HISS": 66, "r²SCAN": 64}, "Huang_Rhys_factor": {"HSE06": 11.0, "DD-r²SCAN": 13.0, "HISS": 13.0, "r²SCAN": 8.6}}], "electron_capture": {"reaction": "B_Si–Ti_Si(0) + e⁻ → B_Si–Ti_Si(-1)", "centre": "neutral", "energy_released_eV": {"HSE06": 4.98, "DD-r²SCAN": 5.6, "HISS": 5.4, "r²SCAN": 4.67}, "barrier_on_the_curves_eV": {"HSE06": "over 2.5", "DD-r²SCAN": "over 2.5", "HISS": "over 2.5", "r²SCAN": "over 2.5"}, "Marcus's_barrier_eV": {"HSE06": "over 2.5", "DD-r²SCAN": "over 2.5", "HISS": "over 2.5", "r²SCAN": "over 2.5"}, "emitted_light_eV": {"HSE06": 4.14, "DD-r²SCAN": 4.66, "HISS": 4.41, "r²SCAN": 4.01}, "its_width_at_0_K_eV": {"HSE06": 0.61, "DD-r²SCAN": 0.64, "HISS": 0.65, "r²SCAN": 0.58}, "absorbed_light_that_frees_the_carrier_eV": {"DD-r²SCAN": 6.42, "HISS": 6.3}, "doubts_on_the_cross_section": "In HSE06 the capture releases over three times its relaxation energy, where one vibration gives far too little, and other routes usually take over. The coupling along the line is very weak, as it is where symmetry forbids it, so other vibrations, or a band just past the edge, may carry the capture.", "direct_multiphonon_cross_section_at_300_K_cm²": {"HSE06": "under 1e-24", "DD-r²SCAN": "under 1e-24", "HISS": "under 1e-24", "r²SCAN": "under 1e-24"}, "in_HSE06": {"coupling_eV_per_u½Å": 0.0001, "coupling_taken_at": "B_Si–Ti_Si(0)", "Sommerfeld_factor_at_300_K": 1.0}}, "hole_capture": {"reaction": "B_Si–Ti_Si(-1) + h⁺ → B_Si–Ti_Si(0)", "centre": "attractive", "energy_released_eV": {"HSE06": 0.78, "DD-r²SCAN": 1.35, "HISS": 1.22, "r²SCAN": 0.32}, "barrier_rests_on_an_extended_curve_in": "HSE06, DD-r²SCAN, HISS and r²SCAN", "barrier_on_the_curves_eV": {"HSE06": 0.0, "HISS": 0.04, "r²SCAN": 0.03}, "Marcus's_barrier_eV": {"HSE06": 0.0, "DD-r²SCAN": 0.06, "HISS": 0.02, "r²SCAN": 0.03}, "emitted_light_eV": {"DD-r²SCAN": 0.53, "HISS": 0.32}, "absorbed_light_that_frees_the_carrier_eV": {"HSE06": 1.62, "DD-r²SCAN": 2.29, "HISS": 2.22, "r²SCAN": 0.98}, "doubts_on_the_cross_section": "A value over 4.2e-14 cm² passes what s-wave scattering allows at 300 K, so it only shows that the capture is very fast.", "direct_multiphonon_cross_section_at_300_K_cm²": {"HSE06": 1.9e-13, "DD-r²SCAN": 3.6e-14, "HISS": 1.2e-13, "r²SCAN": 6.7e-14}, "its_range_among_the_hybrids_in_decades": 0.7, "in_HSE06": {"coupling_eV_per_u½Å": 0.053, "coupling_taken_at": "B_Si–Ti_Si(0)", "Sommerfeld_factor_at_300_K": 21.0, "coefficient_at_300_K_cm³_per_s": 2.2e-06, "cross_section_cm²": {"150 K": 3.8e-13, "450 K": 1.2e-13}, "its_activation_energy_near_300_K_eV": -0.03}}, "agreement_between_methods": {"the_level_lies": {"in the gap's lower half": "HSE06, DD-r²SCAN, HISS and r²SCAN"}, "the_lower_barrier_on_the_curves_is": {"the hole's": "HSE06, DD-r²SCAN, HISS and r²SCAN"}, "the_electron's_capture_is": {"inverted": "HSE06, DD-r²SCAN, HISS and r²SCAN"}, "the_hole's_capture_is": {"inverted": "HSE06, DD-r²SCAN and HISS", "not inverted": "r²SCAN"}, "range_of_λ_among_the_hybrids_as_percent_of_its_mean": 20}, "atoms_in_HSE06": {"orbital_that_takes_the_carrier": "By Löwdin's projections at x = 0.5 and one k-point, which can make like atoms differ, it has 53% on N3 (mostly p), 8% on N8 (mostly p), 8% on N9 (mostly p) and 5% on Ti1 (mostly d), and 4% on the half of the atoms that is furthest from the defect.", "bonds_and_near_distances_that_change_most_Å_from_0_to_-1": ["N3–Ti1 1.961 → 1.839", "Si1–N3 1.779 → 1.705", "N4–Ti1 2.840 → 2.773", "N3–B1 1.625 → 1.565", "N5–Ti1 1.855 → 1.890", "N4–B1 1.626 → 1.661"], "columns": "atom | place at x = 0, in Å from the defect's middle | move to x = 1, in Å | moments at x = 0 and 1, in μB | Bader charges likewise", "nearest_atoms": ["B1 | -0.55 1.39 0.00 | 0.07 -0.04 0.00 | 0.02 0.00 | 2.26 2.26", "Ti1 | 0.55 -1.39 0.00 | -0.01 0.08 0.00 | 0.01 0.00 | 2.16 2.15", "N1 | -0.55 2.22 1.34 | 0.01 -0.01 0.01 | 0.03 0.00 | -2.31 -2.33", "N2 | -0.55 2.22 -1.34 | 0.01 -0.01 -0.01 | 0.03 0.00 | -2.31 -2.33", "N3 | 0.83 0.55 0.00 | 0.00 -0.05 0.00 | 0.62 0.00 | -1.58 -2.01", "N4 | -1.74 0.28 0.00 | 0.01 -0.01 0.00 | 0.00 0.00 | -2.31 -2.30", "N5 | -0.19 -2.00 -1.59 | -0.01 0.03 -0.02 | 0.01 0.00 | -2.11 -2.16", "N6 | -0.19 -2.00 1.59 | -0.01 0.03 0.03 | 0.01 0.00 | -2.11 -2.17", "N7 | 2.30 -2.15 0.00 | -0.01 0.01 0.00 | 0.00 0.00 | -2.13 -2.17", "Si1 | 2.54 1.06 0.01 | -0.08 -0.05 0.00 | 0.04 0.00 | 3.18 3.18", "N8 | 0.90 0.25 -2.80 | 0.00 0.01 -0.11 | 0.07 0.00 | -2.34 -2.40", "N9 | 0.90 0.26 2.81 | 0.00 0.01 0.11 | 0.07 0.00 | -2.34 -2.40"]}, "curves_in_HSE06": {"columns": "x | Q in u½Å | the cell's energy in eV above its own minimum, of B_Si–Ti_Si(0) | of B_Si–Ti_Si(-1). Brackets mark a point that the curve leaves out, as one charge's electrons are changing their state there or before it, and a dash one that wasn't obtained.", "points": ["-2.29 | -2.69 | 2.590 | 5.999", "-1.67 | -1.95 | 1.393 | 4.077", "-1.08 | -1.27 | 0.596 | 2.573", "-0.52 | -0.62 | 0.141 | 1.425", "0.00 | 0.00 | 0.000 | 0.633", "0.25 | 0.29 | 0.032 | 0.362", "0.50 | 0.59 | 0.126 | 0.163", "0.75 | 0.88 | 0.277 | 0.042", "1.00 | 1.17 | (0.466) | 0.000", "1.46 | 1.71 | (0.683) | 0.148", "1.92 | 2.25 | – | 0.613", "2.38 | 2.79 | – | 1.415", "2.84 | 3.33 | – | 2.617"]}, "host_crystal": {"primitive_cell_Å": ["0.0000 0.0000 -2.9061", "3.8027 -6.5865 0.0000", "-7.6055 0.0000 0.0000"], "supercell_matrix": [[0, 2, 1], [0, 1, -1], [-4, -1, 0]], "nearest_image_Å": 13.2, "means_over_directions_in_r²SCAN": {"optical_permittivity": 4.02, "static_permittivity": 7.75, "mean_longitudinal_optical_phonon_meV": 130}, "masses_of_one_band_and_valley_in_HSE06": {"electron": {"density_of_states": 0.71, "harmonic_mean": 0.47}, "hole": {"density_of_states": 1.0, "harmonic_mean": 0.96}}}, "run_times": ["HSE06 relaxation and search for lower electronic states in our DFT code, 3 runs (168 atoms): 19 to 28 s each on one H100.", "HSE06 in our DFT code: both charges' relaxations, the points of both curves, and the searches for lower electronic states (168 atoms): 137 s on one H100.", "HSE06 relaxation of the perfect supercell, and band edges in the primitive cell, in our DFT code (168 atoms): 27 s on one H200.", "HSE06 electron–phonon couplings with the band edges in our DFT code (168 atoms): 97 s on one H100.", "DD-r²SCAN in our DFT code: both charges' relaxations, the points of both curves, and the searches for lower electronic states (168 atoms): 196 s on one H100.", "DD-r²SCAN relaxation of the perfect supercell, and band edges in the primitive cell, in our DFT code (168 atoms): 17 s on one H200.", "HISS in our DFT code: both charges' relaxations, the points of both curves, and the searches for lower electronic states (168 atoms): 167 s on one H100.", "HISS relaxation of the perfect supercell, and band edges in the primitive cell, in our DFT code (168 atoms): 37 s on one H200.", "r²SCAN in our DFT code: both charges' relaxations, the points of both curves, and the searches for lower electronic states (168 atoms): 593 s on 32 vCPUs (AMD EPYC 9755).", "r²SCAN relaxation of the perfect supercell, and band edges in the primitive cell, in our DFT code (168 atoms): 12 s on 32 vCPUs (AMD EPYC)."]}